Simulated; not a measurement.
{"formula": "TiSnSb", "space_group": "Fddd", "property": "electric field gradients and quadrupole couplings", "method": {"name": "r²SCAN", "program": "dft", "known_error": "In our tests on 74 crystals, 83 quadrupole couplings of various elements lay typically 10% from the measured ones, and within 25% four times in five, though small ones can be far off."}, "notes": ["The gradients are for atoms at rest. Vzz is the tensor's principal value of largest size. A coupling is the size of eQVzz/h, for the isotope's tabulated quadrupole moment Q (Stone, IAEA, INDC(NDS)-0833, 2021).", "Spin–orbit coupling is left out, which can move the gradients at and beside Sn and Sb. In our tests it moved some heavy elements' by next to nothing, and Bi's in Bi₂Se₃ by over half.", "The remaining notes are on the crystal's structure and ground state.", "r²SCAN puts grey tin, the reference for Sn, about 0.1 eV per atom too far below white tin, the metal (against the real difference in Mehl et al., arXiv:2010.07168). So a metal's formation energy can be about 0.1 eV too high for each Sn atom, as our fit to measured intermetallics also finds, with a wide scatter. That changes its energy above the hull only where elemental Sn is a competing phase."], "caution": "Some of these results are doubtful; see the notes after them.", "structure": {"origin_choice": 2, "cell": {"a": 5.473, "b": 9.809, "c": 19.508}, "sites": [["Ti", "16g", 0.125, 0.125, 0.2514], ["Sn", "16f", 0.125, 0.2917, 0.125], ["Sb", "16g", 0.125, 0.125, 0.548]], "relaxed_in": "r²SCAN", "starting_structure": "a measured one from the Crystallography Open Database"}, "values": {"sites": {"Ti": {"Vzz_1e21_V_per_m2": -4.04, "asymmetry": 0.31, "isotope": "49Ti", "quadrupole_coupling_size_MHz": 24.1, "highest_NQR_line_MHz": 5.12}, "Sn": {"Vzz_1e21_V_per_m2": -30.2, "asymmetry": 0.38}, "Sb": {"Vzz_1e21_V_per_m2": -20.9, "asymmetry": 0.71, "Vzz_axis": "at 32° to its shortest bond (to Ti)", "isotope": "121Sb", "quadrupole_coupling_size_MHz": 275, "highest_NQR_line_MHz": 76.4}}}, "ground_state": {"method": "r²SCAN", "program": "dft", "energy_above_hull_meV_per_atom": 49, "magnetic_order": "none"}, "notes_on_the_results": {"notes": ["By Löwdin's projections, Sb's p orbital along the axis of Vzz holds 1.27 electrons, and the two across it 1.08 each on average. These counts move charge from anions to cations, so they compare only between sites with like neighbours, and to about 0.03 electron. In our tests an imbalance of under 0.2 electron followed the gradient poorly.", "At Ti and Sn, a coarser mesh of k-points may change the gradient by up to a quarter, or by 0.04 × 10²¹ V/m² where it is small."]}, "run_times": {"this_property": ["r²SCAN single point with electric field gradients (12 atoms, 768 k-points): 17 s on 16 vCPUs (AMD EPYC).", "r²SCAN single point with electric field gradients (12 atoms, 324 k-points): 35 s on 4 vCPUs (AMD EPYC).", "r²SCAN single point (12 atoms, 324 k-points): 57 s on 4 vCPUs (AMD EPYC).", "Together these used 11 vCPU-minutes."]}}